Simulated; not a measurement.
{"property": "hyperfine couplings of a paramagnetic defect, as ESR and ENDOR would see them", "host": "SiGe, ordered as zinc blende (the real alloy is random)", "formula": "SiGe", "defect": "Ag on a site of Si", "symbol": "Ag_Si", "charge": 0, "spin_S": "1/2", "method": "Every coupling is calculated by DFT, and not measured, in the plane-wave PAW program VASP 6.6.1 (a patched build), with the tensors as in Szász, Hornos, Marsman and Gali (Phys. Rev. B 88, 075202). Each is under its method's name: the screened hybrid HSE06; DD-PBE0, an unscreened hybrid with a share of 1/ε∞ = 0.081 of exact exchange (with ε∞ from HSE06 in our DFT code); the meta-GGA r²SCAN; or the GGA PBEsol. With less exact exchange a trapped carrier tends to spread further. The cell has 216 sites, on r²SCAN's lattice from our DFT code, with the Γ point alone, a cutoff of 400 eV and the PAW files Ag_sv_GW, Ge_GW and Si_GW. The starting structure and the spin came from an earlier search over sites, shapes and spins, in r²SCAN and HSE06 in our DFT code. That state was first relaxed more tightly in HSE06 in that program. HSE06 relaxed it at that spin, aiming at forces under 0.05 eV/Å. Each method was then made self-consistent at that one structure and spin, from HSE06's orbitals. To show the one k-point's error, which is probably smaller in the hybrids, PBEsol was also run on a 2×2×2 Monkhorst–Pack mesh. The contact term includes VASP's perturbative term for the core's polarisation at Ag, which VASP finds with a GGA's potential in every method. It leaves out the frozen core's polarisation at Ge and Si. No quadrupole coupling is given for Ge, as the field gradient there depends too much on the PAW file or on spin–orbit coupling. The calculation is scalar-relativistic, with no spin–orbit coupling, and so has no g shift and no orbital term. It has no vibrations either. Nuclear spins, moments and abundances are from EasySpin's table, after Stone (IAEA INDC(NDS)-0658 and 0650).", "lab_check": "For transition-metal guests' own nuclei, the method missed its check against 28 measured couplings: HSE06's median error in a coupling's size was 39%, with 8 within 30%. DD-PBE0's was 39%, r²SCAN's 51% and PBEsol's 48%. Even the 16 d³ and d⁵ ions of V to Fe, which have little orbital moment, were all too small in size in HSE06, by 30 to 57%. The 5 d⁷ and d⁸ ions of Co, Ni and Cu, whose orbital term is left out, were all too large, by 15 to 216%. For nuclei other than transition-metal guests' own, the method passed its check against 73 measured couplings of 45 centres: HSE06's median error in a coupling's size was 7%, with 65 within 30%. DD-PBE0's was 7%, r²SCAN's 10% and PBEsol's 19%. HSE06's median error in 16 measured quadrupole couplings' sizes was 8%, and 58 of 71 centres had the point group of their source's model. Signs weren't checked, and many of the measured values were read from abstracts or from others' tables. Another 8 measured centres have no finished calculation.", "known_error": "In tests in HSE06 on a few centres, the largest coupling of the atom with the most spin changed by up to 7% in a cell twice as large (5 centres, in SiC, AlN, Si₃N₄ and HfO₂), by up to 3% with a higher cutoff and finer grids (9 centres), and by under 1% when relaxed further (10). In the first two of those tests, weaker couplings changed by up to 11% and 6%. All of those were at the Γ point. For five more centres in smaller cells of InGaZnO₄, In₂O₃ and ZnO, three of them at a mean-value point, the higher cutoff and finer grids changed none by over 4%. In narrower gaps the spin reaches further, and the errors are larger: for Se⁺ in Si, in PBEsol, 512 sites on a mesh changed the nearest Si's coupling by about 20%, and a weaker one by over a factor of two. Each PAW file was tested on a few small radicals or free ions, against all-electron X2C in PySCF in the same functional, with the coupling's operator by our own code. Each isotope below has VASP's error in a for the worst test with s-like spin, and for the worst with pure p or d spin, whose a comes from polarisation alone, where there was such a test. Those errors are percentages of the all-electron HSE06 value, and a positive one lies on the side away from zero. With p or d spin, much of r²SCAN's and PBEsol's difference from HSE06 in a is this error in the core's treatment, so b and the atoms' spins compare the functionals more fairly. The field gradients weren't tested in that way. Quadrupole couplings of B, Zn, Ga, Ge and In may be somewhat off. Searching 47 defects again, with three times the random moves, found a state that was over 0.1 eV lower at 5 of their 154 stable charges (3%), all in oxides.", "definitions": "Couplings are for H = S·A·I, with the state's whole spin S, and include the sign of the isotope's magnetic moment. The isotropic part a is the contact term. The axial part b is half of the dipolar principal value of largest size, so an axial tensor has a + 2b along its axis and a − b across it. At g = 2, 28.0 MHz splits a line by 1 mT. Vzz is the electric field gradient's principal value of largest size, and η is |Vxx − Vyy|/|Vzz|. In the methods other than HSE06, b and Vzz are from the principal values whose axes lie nearest to HSE06's. An atom's spin is the net spin, in electrons, of all the space that is nearer to it than to any other atom, so a vacancy's is shared among its neighbours. The parts by angular momentum are those within its PAW sphere, which misses much of a diffuse orbital and can take in some of a neighbour's. Places are in Å from the defect's middle. They and the axes are in the Cartesian frame of the primitive cell below. A small v is a vacancy.", "notes": ["The search's lowest state in HSE06 was a quartet. The distorted doublet just above it is given by our choice, since a hybrid can favour a high spin too much.", "Another state, with S = 3/2, was relaxed too, and in HSE06 lies 0.10 eV below this one, so this isn't HSE06's ground state.", "In PBEsol on the mesh most of the spin has spread or moved to other atoms than HSE06's, as when the level falls in a band, so the values there aren't of the same state.", "In HSE06 the opposed spins add to -0.51, with up to -0.30 on one atom. If that is a further unpaired electron, and not just polarisation, one determinant isn't a pure spin state, and these couplings lack the projection on to one, which can change them by a third or more.", "In PBEsol on the mesh a level is partly filled, or a filled one lies above an empty one, so there the state isn't a gapped ground state at this spin.", "In PBEsol the largest coupling of the atom with the most spin differs between the one k-point and the mesh by 54% of the larger, so the other methods' values may be rough too.", "Spin lies in the d shell of Ag. Except in high-spin d⁵ and octahedral d³, the missing orbital term can change its couplings by up to a factor of three, or even their sign."], "structure_in_HSE06": {"in_words": "One Ag lies on a 4-fold site of Si, with 4 Ge at 2.51 to 2.53 Å.", "atoms_as_element_x_y_z_spin": ["Ag 0.00 0.00 0.00 0.14", "Ge 1.45 1.46 -1.44 0.23", "Ge 1.45 -1.44 1.46 0.23", "Ge -1.45 1.46 1.46 0.23", "Ge -1.47 -1.46 -1.46 -0.30"]}, "spin_on_all_atoms_by_element": {"HSE06": {"Ag": 0.14, "Ge": 0.6, "Si": 0.26}, "DD-PBE0": {"Ag": 0.13, "Ge": 0.58, "Si": 0.29}, "r²SCAN": {"Ag": 0.13, "Ge": 0.6, "Si": 0.27}, "PBEsol": {"Ag": 0.12, "Ge": 0.56, "Si": 0.32}, "PBEsol on the mesh": {"Ag": 0.13, "Ge": 0.57, "Si": 0.31}}, "isotopes": {"¹⁰⁷Ag": {"I": "1/2", "γ/2π_MHz/T": -1.731, "natural_abundance_percent": 51.839, "tests_on_radicals": {"with pure d spin": {"all_electron_a_in_HSE06_MHz": 108, "VASP's_error_percent": {"HSE06": 2}}, "with s-like spin": {"all_electron_a_in_HSE06_MHz": -1759, "VASP's_error_percent": {"HSE06": 1, "r²SCAN": 1, "PBEsol": 0}}, "VASP's_error_in_b_in_HSE06_percent": 1}}, "⁷³Ge": {"I": "9/2", "γ/2π_MHz/T": -1.49, "Q_barn": -0.19, "natural_abundance_percent": 7.73, "tests_on_radicals": {"with s-like spin": {"all_electron_a_in_HSE06_MHz": -209, "VASP's_error_percent": {"HSE06": 1, "r²SCAN": -2, "PBEsol": 1}}, "with pure p spin": {"all_electron_a_in_HSE06_MHz": -60.2, "VASP's_error_percent": {"HSE06": -3, "r²SCAN": -14, "PBEsol": 0}}, "VASP's_error_in_b_in_HSE06_percent": 1}}, "²⁹Si": {"I": "1/2", "γ/2π_MHz/T": -8.465, "natural_abundance_percent": 4.6832, "tests_on_radicals": {"with s-like spin": {"all_electron_a_in_HSE06_MHz": -416, "VASP's_error_percent": {"HSE06": 1, "r²SCAN": -5, "PBEsol": 2}}, "with pure p spin": {"all_electron_a_in_HSE06_MHz": -145, "VASP's_error_percent": {"HSE06": 3, "r²SCAN": -15, "PBEsol": 8}}, "VASP's_error_in_b_in_HSE06_percent": -1}}}, "about_the_shells": "No symmetry was imposed on the runs. The approximate point group has those of the crystal's operations that keep the nearby atoms within 0.07 Å (0.2 Å in a flexible network, if its bonds match), and the main spins and their couplings within 15%, in HSE06 or on a mesh if one was run. Spins and tensors are averaged over it, since the supercell and its k-point often have less symmetry than the defect. Where they split like nuclei by more than that, the group found is too low. A shell is the nuclei of one element that lie about as far from the defect's middle and whose principal values match within about 5% of the largest, by symmetry or by chance. Its values are their mean, and its place, neighbours and axis are those of one of them. Only the defect's own atoms, those with the most spin and the most strongly coupled are given, and none that lies nearly as close to the defect's image in the next cell. The values are for one frozen structure, whose spin can be gathered on fewer atoms than ESR finds. A real centre that hops or tunnels between like distortions shows their average, and one on another of the host's sites may differ.", "approximate_point_group": "C3v", "shells": [{"nucleus": "¹⁰⁷Ag", "count": 1, "role": "the defect's own", "caution": "Some of these results are doubtful; see the notes after them.", "place_Å": "0.00 0.00 0.00", "from_the_nearest_atom_with_the_most_spin_Å": 2.51, "neighbours": "4 Ge at 2.51 to 2.53 Å", "spin_on_each_atom": {"HSE06": 0.141, "DD-PBE0": 0.133, "r²SCAN": 0.135, "PBEsol": 0.121, "PBEsol on the mesh": 0.127}, "spin_in_its_sphere_in_HSE06": {"s": -0.002, "p": 0.023, "d": 0.032}, "isotropic_a_MHz": {"HSE06": 24.9, "DD-PBE0": 13.4, "r²SCAN": 22.3, "PBEsol": 4.59, "PBEsol on the mesh": 4.68}, "core's_part_of_a_in_HSE06_MHz": 2.0, "axial_b_MHz": {"HSE06": 31.3, "DD-PBE0": 27.3, "r²SCAN": 29.0, "PBEsol": 23.7, "PBEsol on the mesh": 1.46}, "principal_values_in_HSE06_MHz": [87.4, -6.33, -6.32], "axis_of_b_in_HSE06": "0.58 0.58 0.58", "notes_on_the_results": {"caution": ["Between the one k-point and the mesh, PBEsol differs by over a third in this shell's largest hyperfine coupling, so every method is rough there."]}}, {"nucleus": "⁷³Ge", "count": 1, "caution": "Some of these results are doubtful; see the notes after them.", "place_Å": "-1.47 -1.46 -1.46", "from_the_nearest_atom_with_the_most_spin_Å": 4.13, "neighbours": "3 Si at 2.38 Å and 1 Ag at 2.53 Å", "spin_on_each_atom": {"HSE06": -0.295, "DD-PBE0": -0.244, "r²SCAN": -0.266, "PBEsol": -0.198, "PBEsol on the mesh": 0.066}, "spin_in_its_sphere_in_HSE06": {"s": -0.021, "p": -0.166, "d": 0.004}, "isotropic_a_MHz": {"HSE06": 61.0, "DD-PBE0": 49.3, "r²SCAN": 50.8, "PBEsol": 42.4, "PBEsol on the mesh": -8.51}, "axial_b_MHz": {"HSE06": 17.8, "DD-PBE0": 15.0, "r²SCAN": 16.3, "PBEsol": 12.6, "PBEsol on the mesh": -3.27}, "principal_values_in_HSE06_MHz": [96.6, 43.2, 43.2], "axis_of_b_in_HSE06": "0.58 0.58 0.58", "notes_on_the_results": {"caution": ["Between the one k-point and the mesh, PBEsol differs by over a third in this shell's largest hyperfine coupling, so every method is rough there."]}}, {"nucleus": "⁷³Ge", "count": 3, "role": "the one with the most spin in HSE06", "caution": "Some of these results are doubtful; see the notes after them.", "place_Å": "-1.45 1.46 1.46", "neighbours": "3 Si at 2.38 Å and 1 Ag at 2.52 Å", "spin_on_each_atom": {"HSE06": 0.233, "DD-PBE0": 0.199, "r²SCAN": 0.212, "PBEsol": 0.169, "PBEsol on the mesh": 0.086}, "spin_in_its_sphere_in_HSE06": {"s": 0.016, "p": 0.125}, "isotropic_a_MHz": {"HSE06": -47.9, "DD-PBE0": -39.2, "r²SCAN": -41.7, "PBEsol": -34.0, "PBEsol on the mesh": -15.4}, "axial_b_MHz": {"HSE06": -13.2, "DD-PBE0": -11.3, "r²SCAN": -12.2, "PBEsol": -9.54, "PBEsol on the mesh": -4.41}, "principal_values_in_HSE06_MHz": [-74.4, -35.3, -34.1], "axis_of_b_in_HSE06": "0.66 -0.53 -0.53", "notes_on_the_results": {"caution": ["Between the one k-point and the mesh, PBEsol differs by over a third in this shell's largest hyperfine coupling, so every method is rough there."]}}, {"nucleus": "²⁹Si", "count": 3, "caution": "Some of these results are doubtful; see the notes after them.", "place_Å": "2.79 0.01 2.80", "from_the_nearest_atom_with_the_most_spin_Å": 2.38, "neighbours": "4 Ge at 2.38 to 2.40 Å", "spin_on_each_atom": {"HSE06": -0.015, "DD-PBE0": -0.013, "r²SCAN": -0.016, "PBEsol": -0.011, "PBEsol on the mesh": 0.013}, "spin_in_its_sphere_in_HSE06": {"s": -0.002, "p": -0.01, "d": 0.002}, "isotropic_a_MHz": {"HSE06": 18.6, "DD-PBE0": 15.7, "r²SCAN": 19.0, "PBEsol": 14.2, "PBEsol on the mesh": -2.66}, "axial_b_MHz": {"HSE06": 3.28, "DD-PBE0": 3.4, "r²SCAN": 3.46, "PBEsol": 3.37, "PBEsol on the mesh": -0.99}, "principal_values_in_HSE06_MHz": [25.2, 15.6, 15.0], "axis_of_b_in_HSE06": "0.51 0.69 0.51", "notes_on_the_results": {"caution": ["Between the one k-point and the mesh, PBEsol differs by over a third in this shell's largest hyperfine coupling, so every method is rough there."]}}, {"nucleus": "²⁹Si", "count": 6, "caution": "Some of these results are doubtful; see the notes after them.", "place_Å": "2.79 0.02 -2.78", "from_the_nearest_atom_with_the_most_spin_Å": 2.38, "neighbours": "4 Ge at 2.38 to 2.40 Å", "spin_on_each_atom": {"HSE06": 0.04, "DD-PBE0": 0.04, "r²SCAN": 0.037, "PBEsol": 0.038, "PBEsol on the mesh": 0.015}, "spin_in_its_sphere_in_HSE06": {"s": 0.001, "p": 0.011, "d": 0.003}, "isotropic_a_MHz": {"HSE06": -9.0, "DD-PBE0": -8.84, "r²SCAN": -13.2, "PBEsol": -9.26, "PBEsol on the mesh": -4.44}, "axial_b_MHz": {"HSE06": -4.31, "DD-PBE0": -4.18, "r²SCAN": -4.09, "PBEsol": -3.87, "PBEsol on the mesh": -1.36}, "principal_values_in_HSE06_MHz": [-17.6, -5.37, -4.0], "axis_of_b_in_HSE06": "0.64 -0.43 -0.63", "notes_on_the_results": {"caution": ["Between the one k-point and the mesh, PBEsol differs by over a third in this shell's largest hyperfine coupling, so every method is rough there."]}}, {"nucleus": "²⁹Si", "count": 6, "caution": "Some of these results are doubtful; see the notes after them.", "place_Å": "-5.55 0.01 5.57", "from_the_nearest_atom_with_the_most_spin_Å": 5.99, "neighbours": "4 Ge at 2.40 Å", "spin_on_each_atom": {"HSE06": 0.018, "DD-PBE0": 0.018, "r²SCAN": 0.019, "PBEsol": 0.019, "PBEsol on the mesh": 0.007}, "spin_in_its_sphere_in_HSE06": {"s": 0.001, "p": 0.007, "d": 0.001}, "isotropic_a_MHz": {"HSE06": -8.39, "DD-PBE0": -8.61, "r²SCAN": -11.6, "PBEsol": -10.0, "PBEsol on the mesh": -3.38}, "axial_b_MHz": {"HSE06": -2.4, "DD-PBE0": -2.5, "r²SCAN": -2.52, "PBEsol": -2.52, "PBEsol on the mesh": -0.87}, "principal_values_in_HSE06_MHz": [-13.2, -6.12, -5.87], "axis_of_b_in_HSE06": "0.67 0.35 -0.66", "notes_on_the_results": {"caution": ["Between the one k-point and the mesh, PBEsol differs by over a third in this shell's largest hyperfine coupling, so every method is rough there."]}}, {"nucleus": "⁷³Ge", "count": 3, "caution": "Some of these results are doubtful; see the notes after them.", "place_Å": "-4.18 -4.17 -1.38", "from_the_nearest_atom_with_the_most_spin_Å": 6.87, "neighbours": "4 Si at 2.40 Å", "spin_on_each_atom": {"HSE06": -0.031, "DD-PBE0": -0.029, "r²SCAN": -0.029, "PBEsol": -0.026, "PBEsol on the mesh": 0.009}, "spin_in_its_sphere_in_HSE06": {"s": -0.003, "p": -0.017, "d": -0.001}, "isotropic_a_MHz": {"HSE06": 8.47, "DD-PBE0": 7.83, "r²SCAN": 9.07, "PBEsol": 7.94, "PBEsol on the mesh": -2.29}, "axial_b_MHz": {"HSE06": 2.02, "DD-PBE0": 1.88, "r²SCAN": 1.99, "PBEsol": 1.74, "PBEsol on the mesh": -0.52}, "principal_values_in_HSE06_MHz": [12.5, 6.62, 6.28], "axis_of_b_in_HSE06": "0.58 0.58 0.57", "notes_on_the_results": {"caution": ["Between the one k-point and the mesh, PBEsol differs by over a third in this shell's largest hyperfine coupling, so every method is rough there."]}}, {"nucleus": "²⁹Si", "count": 3, "caution": "Some of these results are doubtful; see the notes after them.", "place_Å": "-5.56 -5.55 0.01", "from_the_nearest_atom_with_the_most_spin_Å": 8.25, "neighbours": "4 Ge at 2.40 Å", "spin_on_each_atom": {"HSE06": -0.014, "DD-PBE0": -0.013, "r²SCAN": -0.014, "PBEsol": -0.013, "PBEsol on the mesh": 0.005}, "spin_in_its_sphere_in_HSE06": {"s": -0.001, "p": -0.005}, "isotropic_a_MHz": {"HSE06": 8.83, "DD-PBE0": 9.03, "r²SCAN": 10.6, "PBEsol": 10.1, "PBEsol on the mesh": -2.58}, "axial_b_MHz": {"HSE06": 1.78, "DD-PBE0": 1.68, "r²SCAN": 1.7, "PBEsol": 1.53, "PBEsol on the mesh": -0.67}, "principal_values_in_HSE06_MHz": [12.4, 7.25, 6.85], "axis_of_b_in_HSE06": "0.63 0.63 -0.45", "notes_on_the_results": {"caution": ["Between the one k-point and the mesh, PBEsol differs by over a third in this shell's largest hyperfine coupling, so every method is rough there."]}}], "agreement_between_methods": {"about": "Each is against HSE06. The overlap is 1 − Σ|s − s′|/Σ(|s| + |s′|) over all atoms, and is 1 where their spins are the same. The counts and the mean are over the shells above that have a principal value of 5 MHz or more in HSE06, and the mean is of the changes' sizes, in the principal value whose axis lies nearest to that of HSE06's largest.", "DD-PBE0": {"overlap_of_the_atoms'_spins": 0.94, "shells_with_the_same_sign_of_a": "8 of 8", "same_strongest_shell": true, "mean_change_in_the_largest_principal_value_percent": 10}, "r²SCAN": {"overlap_of_the_atoms'_spins": 0.95, "shells_with_the_same_sign_of_a": "8 of 8", "same_strongest_shell": true, "mean_change_in_the_largest_principal_value_percent": 13}, "PBEsol": {"overlap_of_the_atoms'_spins": 0.88, "shells_with_the_same_sign_of_a": "8 of 8", "same_strongest_shell": true, "mean_change_in_the_largest_principal_value_percent": 18}}, "host_crystal": {"space_group": "F-43m", "primitive_cell_Å": ["2.7734 -2.7734 0.0000", "-2.7734 0.0000 -2.7734", "2.7734 2.7734 0.0000"], "supercell_matrix": [[3, 6, 3], [3, 0, 3], [3, 0, -3]], "nearest_image_Å": 16.6}, "run_times": ["a rough start in PBEsol or PBEsol+U, an HSE06 relaxation, and the couplings in HSE06 and then in the three other methods, and in PBEsol on a mesh, in VASP (216 atoms): 20,027 s on 32 vCPUs (Intel Xeon).", "a rough start in PBEsol or PBEsol+U and an HSE06 relaxation of the other state, in VASP (216 atoms): 5,869 s on 32 vCPUs (Intel Xeon)."]}